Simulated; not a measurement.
{"formula": "BaCaLaBiO6", "space_group": "P4_2/nnm", "property": "Bader charges", "method": {"name": "r²SCAN, with Bader's analysis of the density", "program": "our DFT code", "known_error": "In our tests on over 100 crystals, our DFT code's and VASP's mean charges of an element differed by 0.01 e in the median, and by about 0.3 e at most, in perchlorates, where our DFT code's match a calculation with all the electrons."}, "notes": ["A Bader charge is not an oxidation state: in a salt it's usually smaller, and in an alloy it also counts how the atoms share the space.", "Our own script averages the atoms' charges, and gives any maximum of the density on a bond between two like atoms of a non-metal or metalloid to those atoms.", "The values leave out spin–orbit coupling.", "The remaining notes are on the crystal's structure and ground state.", "The gap in r²SCAN is typically 20 to 30% too narrow, by our tests."], "caution": "The crystal's structure or ground state is in some doubt; see the notes after the results.", "values": {"mean_charges_e": {"Ba": 1.59, "Ca": 1.57, "La": 2.18, "Bi": 2.58, "O": -1.32}, "mean_basin_volumes_Å3": {"Ba": 23.6, "Ca": 10.9, "La": 19.4, "Bi": 12.1, "O": 14.6}}, "structure": {"origin_choice": 2, "cell": {"a": 8.547, "c": 8.425}, "sites": [["Ba", "4c", 0.25, 0.25, 0.25], ["Ca", "4e", 0, 0, 0.5], ["La", "2a", 0.25, 0.75, 0.25], ["La", "2b", 0.75, 0.25, 0.25], ["Bi", "4f", 0, 0, 0], ["O", "8m", 0.0527, 0.9473, 0.2379], ["O", "16n", 0.0079, 0.7392, 0.5552]], "relaxed_in": "r²SCAN", "starting_structure": "a calculated one from the Materials Project"}, "ground_state": {"method": "r²SCAN", "program": "our DFT code", "energy_above_hull_meV_per_atom": 17, "magnetic_order": "none"}, "notes_on_the_results": {"notes": ["The remaining notes are on the crystal's structure and ground state.", "The crystal's relaxation began in space group Pnnn with 40 atoms in the primitive cell, and ended within 0.03 Å of the higher symmetry of space group P4_2/nnm.", "Learned potentials relaxed some other structures of this formula and put them higher, and DFT didn't calculate them, so one may still be lower."]}, "run_times": {"this_property": ["Our DFT code, r²SCAN single point with Bader charges (40 atoms, 54 k-points): 23 s on 16 vCPUs (AMD EPYC)."]}}